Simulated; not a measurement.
{"formula": "MgZnSe2", "space_group": "Cm", "property": "surface energy and band edges", "of": {"face": "(0 1 0)", "termination": "MgZnSe2, with MgZnSe2 at 2.04 Å beneath it as cut"}, "method": {"name": "r²SCAN+rVV10 on a slab, with HSE06 for the band edges that are marked so", "program": "dft", "known_error": "In our tests on ten faces, ionisation energies were on average 0.4 eV off in HSE06 and 0.8 in r²SCAN, and up to 1.1 and 1.7 too low (MgO), and seven faces' affinities 0.3 and 0.4 eV off on average, and up to 0.9 and 1.2; the surface energy is untested."}, "notes": ["The cut breaks 4.2 Mg–Se (2.55 Å) and 4.2 Zn–Se (2.46 Å) bonds per nm², for the two new faces together.", "The slab is bare and stoichiometric. A learned potential (PET-OMat) chose its cut and starting positions, from which r²SCAN+rVV10 relaxed it, with its middle held. A reconstruction may have been missed.", "The remaining notes are on the crystal's structure and ground state.", "The gap in r²SCAN+rVV10 is typically 20 to 30% too narrow, by our tests."], "structure": {"cell": {"a": 13.558, "b": 4.078, "c": 7.106, "beta": 99.82}, "sites": [["Mg", "2a", 0, 0, 0], ["Mg", "2a", 0.2461, 0, 0.7402], ["Zn", "2a", 0.4944, 0, 0.492], ["Zn", "2a", 0.7483, 0, 0.2495], ["Se", "2a", 0.1913, 0, 0.0683], ["Se", "2a", 0.4371, 0, 0.8005], ["Se", "2a", 0.6781, 0, 0.5452], ["Se", "2a", 0.932, 0, 0.3161]], "relaxed_in": "r²SCAN+rVV10", "starting_structure": "a calculated one from the Alexandria database", "slab": {"atoms": 72, "thickness_A": 18.4, "surface_cell": {"a": 7.11, "b": 13.56, "gamma": 80.2}}}, "values": {"surface_energy_J_per_m2": 0.58, "ionisation_energy_eV": 6.24, "electron_affinity_eV": 3.74, "ionisation_energy_hse06_eV": 6.57, "electron_affinity_hse06_eV": 3.57, "gap_at_face_eV": 2.5, "tensile_surface_stress_averaged_over_directions_N_per_m": 0.3, "outer_atoms_move_out_from_slab_middle_A": {"Zn": -0.53, "Se": {"least": 0.11, "greatest": 0.21}, "Mg": -0.36}}, "ground_state": {"method": "r²SCAN+rVV10", "program": "dft", "energy_above_hull_meV_per_atom": 26, "magnetic_order": "none"}, "run_times": {"this_property": ["The learned potential PET-OMat, first guess at the structure, which DFT may not use (8 atoms): 7 s on 4 vCPUs (AMD EPYC).", "The learned potential PET-OMat, screening and relaxations of candidate slabs, 4 runs (at most 128 atoms): from 52 s (1 face) to 3.0 min (16 faces) on 16 vCPUs, summing to 5.8 min.", "r²SCAN+rVV10 relaxation in a fixed cell, 6 runs (cell with vacuum): from 27 s (48 atoms, 4 k-points, 4 steps) to 95 s (72 atoms, 6 k-points, 5 steps) on 16 vCPUs (AMD EPYC), summing to 6.0 min.", "r²SCAN+rVV10 single point, 15 runs: from 15 s (48 atoms, 2 k-points, cell with vacuum) to 2.0 min (32 atoms, 84 k-points, cell with vacuum) on 16 vCPUs (AMD EPYC), summing to 13 min.", "r²SCAN+rVV10 single point, 5 runs: from 10 s (8 atoms, 60 k-points) to 48 s (48 atoms, 2 k-points, cell with vacuum) on 4 vCPUs (AMD EPYC), summing to 1.8 min.", "r²SCAN+rVV10 single point with band energies, 3 runs (72 atoms, cell with vacuum): from 3.6 min (6 k-points, bands at 17 k-points) to 5.1 min (5 k-points, bands at 15 k-points) on 16 vCPUs, summing to 12 min.", "r²SCAN+rVV10 single point with band energies, 2 runs (8 atoms, bands at 1 k-point): 9 s (36 k-points) and 11 s (64 k-points) on 4 vCPUs (AMD EPYC).", "HSE06 single point (8 atoms, 64 k-points): 16 s on 16 vCPUs (AMD EPYC).", "HSE06 single point, 3 runs (48 atoms, cell with vacuum): from 7.6 min (2 k-points) to 26 min (3 k-points) on 16 vCPUs (AMD EPYC), summing to 41 min.", "Together these used 21 vCPU-hours.", "These runs were for 5 cuts of its faces together."]}}